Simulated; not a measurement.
{"formula": "MgZnS2", "space_group": "I-42d", "property": "lattice thermal conductivity", "of": {"temperature_K": 600}, "method": {"name": "the phonons' Boltzmann equation with three-phonon, four-phonon and isotope scattering, and wave-like tunnelling between branches, on forces from r²SCAN", "program": "The DFT code, phono3py 4.13 and FourPhonon 1.3, with our own scripts for the force constants", "known_error": "In our test of r²SCAN near 300 K on 44 crystals that are bonded in three dimensions, it lay typically 13% above single crystals' measured values and 50% above polycrystals', and one in ten was off by a factor of 2."}, "notes": ["Mg and Zn are ordered here on sites with like surroundings, over which a real sample may mix them at random. The conductivity is the ordered model's. Scattering by disorder is left out, so the disordered alloy's may be several times lower, above all where it mixes unlike masses.", "The conductivity is a mean over directions, for the perfect lattice as it is at 0 K, whether or not that survives to this temperature.", "The force constants were fitted to the forces in 140 randomly displaced supercells, with Born charges found by perturbation theory with r²SCAN.", "The strongest bonds set the cubic forces' share, which says little of a loosely held atom.", "The carriers' medians are weighted by the heat that each mode carries, and that of the free path needn't be the product of the other two. These medians follow whichever modes still carry the heat, so more scattering can raise them.", "Branches are counted from the lowest at each wavevector.", "The phonons' mesh has 1,210 wavevectors, and a listed mode's share of the heat is that of all its equivalent wavevectors together. The modes nearest Γ also stand for the longer waves that the mesh misses, so their shares, and those of the lowest frequencies, depend on the mesh. The four-phonon rates are sampled at random, so the lifetime and share of a mode that is scattered mostly that way can be far off.", "Tunnelling between branches is in the conductivity, and is left out of the shares of the heat and of the medians.", "Wavevectors q are in the reciprocal axes of the conventional cell.", "The remaining notes are on the crystal's structure and ground state.", "The gap in r²SCAN is typically 20 to 30% too narrow, by our tests."], "structure": {"cell": {"a": 5.538, "c": 11.008}, "sites": [["Mg", "4a", 0, 0, 0], ["Zn", "4b", 0, 0, 0.5], ["S", "8d", 0.2652, 0.25, 0.125]], "relaxed_in": "r²SCAN", "starting_structure": "a calculated one from the Alexandria database"}, "values": {"conductivity_W_per_m_K": 6.6, "conductivity_by_axis_W_per_m_K": {"a": 6.5, "b": 6.5, "c": 6.9}, "isotopically_pure_conductivity_W_per_m_K": 6.7, "conductivity_in_100_nm_grains_W_per_m_K": 3.6, "conductivity_by_axis_within_one_100_nm_grain_W_per_m_K": {"a": 3.5, "b": 3.5, "c": 3.8}, "frequency_below_which_heat_is_carried_in_100_nm_grains_cm-1": {"50%": 66, "90%": 151}, "percent_of_heat_by_the_lowest_three_branches_in_100_nm_grains": 69, "lattice_thermal_diffusivity_mm2_per_s": 3.5, "isochoric_heat_capacity_MJ_per_m3_K": 1.9, "heat_carriers": {"median_free_path_nm": 92, "median_speed_km_per_s": 3.0, "median_lifetime_ps": 24, "percent_of_heat_capacity_that_carries_half_the_heat": 0.55}, "frequency_below_which_heat_is_carried_cm-1": {"50%": 44, "90%": 124}, "percent_of_heat_by_frequency_cm-1": {"0 to 20": 12, "20 to 40": 34, "40 to 60": 19, "60 to 80": 15, "80 to 100": 5, "100 to 120": 4, "120 to 140": 4, "140 to 160": 2, "over 160": 5}, "percent_of_heat_by_branch": {"1": 33, "2": 30, "3": 20, "4": 2, "5": 2, "6": 2, "7 to 24": 11}, "modes_that_carry_the_most_heat": [{"branch": 3, "at": "q = (1/11, 0, 0)", "equivalent_wavevectors": 4, "frequency_cm-1": 30, "speed_km_per_s": 5.4, "lifetime_ps": 79, "percent_of_heat": 5.2}, {"branch": 1, "at": "q = (1/11, 0, 0)", "equivalent_wavevectors": 4, "frequency_cm-1": 17, "speed_km_per_s": 3.1, "lifetime_ps": 220, "percent_of_heat": 4.7}, {"branch": 2, "at": "q = (1/11, 0, 0)", "equivalent_wavevectors": 4, "frequency_cm-1": 19, "speed_km_per_s": 3.4, "lifetime_ps": 180, "percent_of_heat": 4.5}, {"branch": 2, "at": "q = (1/11, 0, 1/5)", "equivalent_wavevectors": 8, "frequency_cm-1": 31, "speed_km_per_s": 3.6, "lifetime_ps": 67, "percent_of_heat": 3.5}, {"branch": 3, "at": "q = (1/11, 0, 1/5)", "equivalent_wavevectors": 8, "frequency_cm-1": 48, "speed_km_per_s": 5.7, "lifetime_ps": 25, "percent_of_heat": 3.3}, {"branch": 2, "at": "q = (0, 0, 1/5)", "equivalent_wavevectors": 2, "frequency_cm-1": 21, "speed_km_per_s": 3.4, "lifetime_ps": 160, "percent_of_heat": 2.3}, {"branch": 1, "at": "q = (0, 0, 1/5)", "equivalent_wavevectors": 2, "frequency_cm-1": 21, "speed_km_per_s": 3.4, "lifetime_ps": 160, "percent_of_heat": 2.3}, {"branch": 3, "at": "q = (0, 0, 1/5)", "equivalent_wavevectors": 2, "frequency_cm-1": 33, "speed_km_per_s": 5.4, "lifetime_ps": 61, "percent_of_heat": 2.3}], "heat_capacity_weighted_anharmonic_linewidth_percent_of_frequency": 2.5, "cubic_forces_at_classical_thermal_displacements_percent_of_harmonic": 30, "four_phonon_percent_of_heat_carrying_phonons_scattering": 16, "tunnelling_percent_of_conductivity": 4}, "ground_state": {"method": "r²SCAN", "program": "dft", "energy_above_hull_meV_per_atom": 27, "magnetic_order": "none"}, "notes_on_the_results": {"notes": ["The conductivity would be 19% higher without four-phonon scattering, and unchanged in the relaxation-time approximation.", "Our own correction for the longest sound waves, which phono3py's mesh samples poorly, gives 15% of the conductivity.", "The grains' walls are taken to scatter every phonon. The conductivity in grains includes 0.24 W/(m K) of tunnelling, which was calculated again with the walls' scattering added to the modes' widths. The values by axis within one grain include tunnelling.", "Tunnelling isn't calculated again for the mean values without four-phonon scattering and with one isotope of each element, but is held at 0.24 W/(m K).", "By the fitted force constants, the lowest optical mode at Γ is 103 cm⁻¹, moving the atoms mostly perpendicular to c, with 70% of its kinetic energy on Zn and 20% on S; and the lowest mode of the waves that double the cell, at q = (1/2, 0, 1/2), is 72 cm⁻¹, with 69% of its kinetic energy on Zn and 28% on S. A mode can be low because its atoms are heavy, so these shares needn't show which atom is held most loosely.", "A separate calculation of its harmonic spectrum, by frozen waves, found no imaginary mode at its own wavevectors."]}, "run_times": {"this_property": ["Drawing of randomly displaced supercells: 1 s on 4 vCPUs (Intel Xeon).", "r²SCAN single point, 64 runs: from 7 s (24 atoms, 32 k-points) to 23 s (40 atoms, 24 k-points) on 16 vCPUs (AMD EPYC), summing to 12 min.", "r²SCAN single point, 80 runs: from 10 s (24 atoms, 12 k-points) to 23 s (40 atoms, 2×2×2 k-mesh) on 4 vCPUs (AMD EPYC), summing to 23 min.", "r²SCAN DFPT permittivity and Born charges with their ground state (8 atoms, 75 k-points, further k-points of its own for the field's response): 20 s on 4 vCPUs (AMD EPYC).", "phono3py and FourPhonon, phonon Boltzmann transport with three-phonon scattering and randomly sampled four-phonon processes, after a fit of force constants to given forces (8 atoms, 1,210 three-phonon q-points): 3.5 min on 16 vCPUs (AMD EPYC).", "Together these used 5.6 vCPU-hours."]}}